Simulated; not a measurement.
{"title": "GaCH₃(g) → GaCH₃*, on AlSb(110)", "sort": "adsorption of a growth species", "process": "epitaxy on AlSb from the vapour, or its doping, pretreatment or contamination", "equation": "GaCH₃(g) → GaCH₃*", "surface": "AlSb(110): unreconstructed, and the face of cleavage rather than the usual one of growth. It is clean. In the equation, * marks a group on the surface.", "molecules": ["monomethylgallium"], "series": [{"series": "adsorption of a growth species, as the crystal changes (reaction: GaCH₃(g) → GaCH₃*; face: (110); cover: none)", "what_changes": "the crystal", "here": "AlSb"}, {"series": "adsorption of a growth species, as the reaction changes (crystal: AlSb; face: (110); cover: none)", "what_changes": "the reaction", "here": "GaCH₃(g) → GaCH₃*"}], "method": {"slab": "The slab has 5 atomic layers, and was built at the bulk's r²SCAN+rVV10 lattice constants. Its lowest layer is held, as is the underside's ending of H. The top's reconstruction and cover were chosen, and weren't tested against others. For this record DFT relaxed all but the 24 held atoms of the slab's 72 (Al₃₀Sb₃₀H₁₂), in a periodic cell of 13.06 by 12.32 Å at 90° (1.61 nm²) that is 27.5 Å high.", "dft": "Plane-wave PAW DFT in our DFT code, with a cutoff of 510 eV (around which the plane waves fade out), a 2×2 mesh of k-points shifted from Γ by 0.5 and 0.5 of a step, Gaussian smearing of 0.02 eV and a dipole correction. Each gas is one molecule in a box, at the same cutoff. Structures were converged on r²SCAN+rVV10's own forces, to 0.03 eV/Å unless a doubt says otherwise, by our optimiser, in which a learned potential only chooses the next point. Each energy is then a single point with a search for lower electronic states, magnetic ones included. The values in HSE06-D3(BJ), rev-vdW-DF2, RPBE and ωB97M-V are such single points on r²SCAN+rVV10's structures, and not those methods' own minima or saddles. RPBE has no dispersion term, so can put a state that dispersion binds, as it does a large adsorbed molecule, far too high.", "search": "Where a state's sites or forms were searched, that was done with the potential PET-MAD (PET-MAD-S 1.6, learned from r²SCAN without spin), with D3(BJ) added. DFT relaxed the lowest few, and its lowest is given, passing over any that were seen to have split or swapped atoms. A lower form may exist."}, "known_errors": ["This sort of step hasn't been checked against measurements. Where 17 of our saddles' energies from the gas were set against experiments, mostly for small molecules on silicon and metals, r²SCAN+rVV10 was off by 0.38 eV on average (70% of their mean size), and too low in 16. On the same structures the error was 0.30 eV (55%) in rev-vdW-DF2, 0.28 eV (51%) in RPBE.", "On our structures, mostly of non-metals, VASP's single points repeated 133 of r²SCAN+rVV10's barriers to 0.008 eV on average (1% of their mean size), and 159 reaction energies to 0.012 eV (1%). A finer k-mesh moved such values by under 0.01 eV on average (under 1%), and by 0.17 eV at most.", "Energies are electronic ones, extrapolated to no smearing, with no zero-point, thermal or entropy terms and no spin–orbit coupling. They hold for this slab and coverage, and the slab's size wasn't varied for this case."], "values": [{"quantity": "adsorption energy", "definition": "The energy with the molecule in the lowest place that was found, less that of the surface and the molecule apart, so it's negative where it binds. No path from the gas was calculated.", "eV": {"r²SCAN+rVV10": -1.85, "HSE06-D3(BJ)": -1.89, "rev-vdW-DF2": -1.57, "RPBE": -1.15, "ωB97M-V": -1.53}, "agreement": "The slab's 4 methods with dispersion agree on the sign, and span 0.36 eV, or 19% of r²SCAN+rVV10's value. RPBE, without dispersion, has the same sign as r²SCAN+rVV10."}], "states": {"about": "All of these are r²SCAN+rVV10's, unless a key names another method. An atom's number is its place in the cell, and a bonded neighbour is any atom within about 1.3 times the sum of the covalent radii, which at a saddle can be a mere contact. A slab's gap and edges are those of the whole thin slab at its k-points, surface states and underside included, so they aren't the material's own. Those points omit Γ, so they can overstate even the slab's gap, and serve only to compare states. Where a molecule has no bound empty level, its LUMO is a state of its box. The dipole is the whole cell's, and is positive where its positive end is on top.", "each": [{"state": "the surface", "formula": "Al₃₀Sb₃₀H₁₂", "forms_relaxed_by_dft": 1, "gap_eV": {"r²SCAN+rVV10": 1.43, "HSE06-D3(BJ)": 1.76}, "band_edges_from_the_vacuum_eV": {"r²SCAN+rVV10": {"highest_filled": -5.35, "lowest_empty": -3.91}, "HSE06-D3(BJ)": {"highest_filled": -5.51, "lowest_empty": -3.75}}, "dipole_e_Å": 0.15}, {"state": "GaCH₃ in the gas", "formula": "GaCH₃", "bonded_neighbours_Å": {"Ga1": "C2 2.02", "C2": "H5 1.10, H3 1.10, H4 1.10, Ga1 2.02"}, "bader_charges_e": {"Ga1": 0.51, "C2": -0.47}, "homo_lumo_gap_eV": {"r²SCAN+rVV10": 3.1, "HSE06-D3(BJ)": 3.63}}, {"state": "GaCH₃ on the surface", "formula": "Al₃₀GaSb₃₀CH₁₅", "forms_relaxed_by_dft": 6, "bonded_neighbours_Å": {"Ga73": "C74 1.97, Al8 2.58, Sb11 3.22, Sb10 3.24", "C74": "H77 1.09, H76 1.09, H75 1.09, Ga73 1.97"}, "bader_charges_e": {"Ga73": 0.27, "C74": -0.41}, "gap_eV": {"r²SCAN+rVV10": 1.43, "HSE06-D3(BJ)": 1.76}, "band_edges_from_the_vacuum_eV": {"r²SCAN+rVV10": {"highest_filled": -5.09, "lowest_empty": -3.66}, "HSE06-D3(BJ)": {"highest_filled": -5.25, "lowest_empty": -3.5}}, "dipole_e_Å": 0.35, "positions_Å": "Al8 4.36 6.20 16.00; Sb10 2.26 10.39 16.28; Sb11 6.44 10.39 16.27; Ga73 4.37 8.27 17.53; C74 4.37 9.07 19.32; H75 3.49 8.71 19.87; H76 5.27 8.75 19.85; H77 4.34 10.16 19.29"}]}, "run_times": ["relaxations with the learned potential PET-MAD and D3(BJ) (77 atoms): 90 s on 8 vCPUs (AMD EPYC).", "r²SCAN+rVV10 relaxation in our DFT code, with the learned potential PET-MAD choosing the steps, 7 runs (72 to 77 atoms): 92 to 693 s each on 16 vCPUs (AMD EPYC, Intel Xeon).", "r²SCAN+rVV10 single point in our DFT code, with a search for lower electronic states, 7 runs (72 to 77 atoms): 116 to 503 s each on 16 vCPUs (AMD EPYC, AMD EPYC 9755, Intel Xeon, Intel Xeon 6975P-C).", "rev-vdW-DF2 single point in our DFT code, with a search for lower electronic states, 2 runs (72 to 77 atoms): 73 to 84 s each on 16 vCPUs (AMD EPYC, Intel Xeon 6975P-C).", "RPBE single point in our DFT code, with a search for lower electronic states, 2 runs (72 to 77 atoms): 48 to 261 s each on 16 vCPUs (AMD EPYC).", "HSE06-D3(BJ) single point in our DFT code, with a search for lower electronic states, 2 runs (72 to 77 atoms): 21 to 25 s each on one H100.", "ωB97M-V single point in our DFT code, with a search for lower electronic states, 2 runs (72 to 77 atoms): 64 to 70 s each on one H100.", "r²SCAN+rVV10 relaxation of a molecule in our DFT code, with the learned potential PET-MAD choosing the steps (5 atoms): 16 s on 8 vCPUs (AMD EPYC).", "r²SCAN+rVV10 single point of a molecule in our DFT code, with a search for lower electronic states (5 atoms): 24 s on 8 vCPUs (AMD EPYC).", "rev-vdW-DF2 single point of a molecule in our DFT code, with a search for lower electronic states (5 atoms): 12 s on 8 vCPUs (AMD EPYC).", "RPBE single point of a molecule in our DFT code, with a search for lower electronic states (5 atoms): 10 s on 8 vCPUs (AMD EPYC).", "HSE06-D3(BJ) single point of a molecule in our DFT code, with a search for lower electronic states (5 atoms): 21 s on 8 vCPUs (AMD EPYC).", "ωB97M-V single point of a molecule in our DFT code, with a search for lower electronic states (5 atoms): 65 s on 8 vCPUs (AMD EPYC)."]}